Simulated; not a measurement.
{"formula": "SrLaMnSnO6", "space_group": "P1", "property": "Bader charges", "method": {"name": "r²SCAN+U (U = 1.7 eV on Mn), with Bader's analysis of the density", "program": "our DFT code", "known_error": "In our tests on over 100 crystals, our DFT code's and VASP's mean charges of an element differed by 0.01 e in the median, and by about 0.3 e at most, in perchlorates, where our DFT code's match a calculation with all the electrons."}, "notes": ["A Bader charge is not an oxidation state: in a salt it's usually smaller, and in an alloy it also counts how the atoms share the space.", "Our own script averages the atoms' charges, and gives any maximum of the density on a bond between two like atoms of a non-metal or metalloid to those atoms.", "The values leave out spin–orbit coupling.", "The remaining notes are on the crystal's structure and ground state.", "In our tests on oxides, the gap in r²SCAN with a U missed measured ones by 0.5 eV on average, and was about as often too wide as too narrow.", "r²SCAN+U can choose the wrong magnetic order, or give one to a crystal that really has none.", "With a U, an order of the d orbitals can distort a crystal far more than it really does."], "caution": "The crystal's structure or ground state is in some doubt; see the notes after the results.", "values": {"mean_charges_e": {"Sr": 1.62, "La": 2.16, "Mn": 1.84, "Sn": 2.53, "O": -1.36}, "mean_basin_volumes_Å3": {"Sr": 15.7, "La": 17.9, "Mn": 7.8, "Sn": 9.6, "O": 12.9}}, "structure": {"cell": {"a": 5.713, "b": 5.761, "c": 7.825, "alpha": 89.38, "beta": 89.6, "gamma": 86.27}, "sites": [["Sr", "1a", 0, 0, 0], ["Sr", "1a", 0.4937, 0.5571, 0.5018], ["La", "1a", 0.007, 0.0736, 0.5006], ["La", "1a", 0.5118, 0.4932, 0.0029], ["Mn", "1a", 0.0031, 0.5335, 0.2507], ["Mn", "1a", 0.5003, 0.0294, 0.752], ["Sn", "1a", 0.5024, 0.0269, 0.2519], ["Sn", "1a", 0.9996, 0.536, 0.7509], ["O", "1a", 0.0853, 0.547, 0.0091], ["O", "1a", 0.1976, 0.8096, 0.7095], ["O", "1a", 0.2226, 0.8342, 0.2926], ["O", "1a", 0.2753, 0.3218, 0.289], ["O", "1a", 0.284, 0.2998, 0.7089], ["O", "1a", 0.4324, 0.0579, 0.9928], ["O", "1a", 0.5854, 0.0141, 0.5105], ["O", "1a", 0.7011, 0.7521, 0.7968], ["O", "1a", 0.7178, 0.7298, 0.2085], ["O", "1a", 0.7686, 0.2383, 0.2153], ["O", "1a", 0.7869, 0.2708, 0.7899], ["O", "1a", 0.9311, 0.5114, 0.4916]], "relaxed_in": "r²SCAN+U (U = 1.7 eV on Mn)", "starting_structure": "a calculated one from the Alexandria database"}, "ground_state": {"method": "r²SCAN+U", "program": "our DFT code", "energy_above_hull_meV_per_atom": 33, "magnetic_order": "ferromagnetic"}, "notes_on_the_results": {"notes": ["The remaining notes are on the crystal's structure and ground state.", "The crystal's relaxation began in space group Pc with 20 atoms in the primitive cell, and didn't keep that symmetry.", "The gap depends on the magnetic order: on the k-points of the final runs in r²SCAN+U, an order with opposed spins at +3.6 meV per Mn has a gap about 0.6 eV wider than the given order's."]}, "run_times": {"this_property": ["Our DFT code, r²SCAN+U single point with Bader charges (40 atoms, 96 k-points, spin-polarised): 4.5 min on 16 vCPUs (AMD EPYC)."]}}